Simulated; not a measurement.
{"formula": "Gd2Cu2Cd", "space_group": "P4/mbm", "property": "magnetic ground state among collinear orders", "method": {"name": "r²SCAN", "program": "dft", "known_error": "On compounds whose moments are Gd's in our tests, it told rightly whether a magnet has a net moment or is an antiferromagnet in 74 of 88, and gave a net moment to 14 of the 68 antiferromagnets. Its competing phases and elements may have used one too. Put on one zero, their energies agreed within 0.13 meV per atom in nine of ten, but about one magnetic run in fifty ended in another state."}, "notes": ["The moments are spins alone, and a site's is that within a sphere whose radius is about 0.4 of its atom's shortest bond.", "The polarisation is averaged over about 0.1 eV.", "r²SCAN can choose the wrong magnetic order in a metal."], "caution": "Some of these results are doubtful; see the notes after them.", "values": {"magnetic_order": "ferromagnetic", "kind_of_order_is_decided_in_this_method": true, "net_moment_μB_per_formula_unit": 15.46, "magnetisation_T": 1.68, "site_moments_μB": {"Gd": 7.18}, "spin_polarisation_at_fermi_level_percent": 16, "list_of_orders": [{"order": "parallel spins", "energy_meV_per_magnetic_atom": 0}, {"order": "spins opposed in none of the Gd–Gd pairs at 3.71 Å, half at 3.80 Å, none at 3.93 Å and none at 5.56 Å", "energy_meV_per_magnetic_atom": 10.1}, {"order": "spins opposed in all of the Gd–Gd pairs at 3.71 Å, all at 3.80 Å, half at 3.93 Å and all at 5.56 Å", "energy_meV_per_magnetic_atom": 13.2}, {"order": "spins opposed in all of the Gd–Gd pairs at 3.71 Å, all at 3.80 Å, half at 3.93 Å and none at 5.56 Å", "energy_meV_per_magnetic_atom": 14.6}]}, "structure": {"cell": {"a": 7.525, "c": 3.798}, "sites": [["Gd", "4g", 0.1742, 0.6742, 0], ["Cu", "4h", 0.3807, 0.8807, 0.5], ["Cd", "2b", 0, 0, 0.5]], "relaxed_in": "r²SCAN", "starting_structure": "a calculated one from the Open Quantum Materials Database"}, "ground_state": {"method": "r²SCAN", "program": "dft", "energy_above_hull_meV_per_atom": 11}, "notes_on_the_results": {"notes": ["By their coarse meshes of k-points, the list's energies can be several meV off.", "The crystal lies 11 meV per atom above another structure of this formula, one built by analogy with a form of Nd₂Cu₂Cd, in space group Cmmm.", "This is the lowest state found from 11 collinear starts. The list's distances and energies, per Gd, are from rougher runs with fewer k-points, on the structure relaxed from parallel spins. With the two compared states relaxed and with the full k-points, the best other state of short period lies 10.9 meV per Gd higher. An order that turns over less often, as with two layers up and two down, lies closer to parallel spins, at +8.6 meV per Gd with the full k-points, but isn't counted as the best other state. The list leaves out further states, from +15.9 up."]}}